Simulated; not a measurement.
{"formula": "NaPbIn2Br6", "space_group": "R3", "property": "Bader charges", "method": {"name": "r²SCAN+rVV10, with Bader's analysis of the density", "program": "our DFT code", "known_error": "In our tests on over 100 crystals, our DFT code's and VASP's mean charges of an element differed by 0.01 e in the median, and by about 0.3 e at most, in perchlorates, where our DFT code's match a calculation with all the electrons."}, "notes": ["Sites are numbered by element in the order of the structure's list, and are given only where an element's atoms differ by 0.05 e or more.", "A Bader charge is not an oxidation state: in a salt it's usually smaller, and in an alloy it also counts how the atoms share the space.", "Our own script averages the atoms' charges, and gives any maximum of the density on a bond between two like atoms of a non-metal or metalloid to those atoms.", "The values leave out spin–orbit coupling.", "The remaining notes are on the crystal's structure and ground state.", "A non-collinear magnetic order, of which none was calculated, may be lower.", "The ground state's two gaps alone don't show whether spin–orbit coupling has inverted the bands.", "Without spin–orbit coupling, the gap in r²SCAN+rVV10 of a compound of Pb, Bi or Po can be far wider than the real one, as it is in PbTe and Bi₂Te₃.", "r²SCAN+rVV10 can choose the wrong magnetic order, or give one to a crystal that really has none."], "caution": "The crystal's structure or ground state is in some doubt; see the notes after the results.", "structure": {"cell": {"a": 7.504, "c": 20.864}, "sites": [["Na", "3a", 0, 0, 0], ["Pb", "3a", 0, 0, 0.4911], ["In", "3a", 0, 0, 0.1914], ["In", "3a", 0, 0, 0.6807], ["Br", "9b", 0.0328, 0.3145, 0.5921], ["Br", "9b", 0.0153, 0.6763, 0.7519]], "relaxed_in": "r²SCAN+rVV10", "starting_structure": "a calculated one from the Alexandria database"}, "values": {"mean_charges_e": {"Na": 0.88, "Pb": 1.21, "In": 0.93, "Br": -0.66}, "charges_of_unlike_sites_e": {"In1": 0.75, "In2": 1.12}, "mean_basin_volumes_Å3": {"Na": 9.8, "Pb": 25.9, "In": 25.8, "Br": 40.9}}, "ground_state": {"method": "r²SCAN+rVV10", "program": "our DFT code", "energy_above_hull_meV_per_atom": 106, "magnetic_order": "antiferromagnetic"}, "notes_on_the_results": {"notes": ["The remaining notes are on the crystal's structure and ground state.", "In its magnetic order, a distortion strains the crystal by up to 0.6% and shifts atoms by up to 0.03 Å, which is averaged out in the structure that is given."]}, "run_times": {"this_property": ["Our DFT code, r²SCAN+rVV10 single point with Bader charges (20 atoms, 200 k-points, spin-polarised): 2.0 min on 16 vCPUs (AMD EPYC)."]}}